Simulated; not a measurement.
{"formula": "Ag3TeI", "space_group": "R3", "property": "effective masses", "method": {"name": "r²SCAN+rVV10 without spin–orbit coupling or phonons, as the bare bands' conductivity masses, averaged over each edge's carriers at 300 K", "program": "The DFT code and BoltzTraP2 26.3.1", "known_error": "In our tests against HSE06 with spin–orbit coupling, r²SCAN's mean masses were 8% off for the electrons of 12 semiconductors and 13% off for the holes of nine, which were mostly too light."}, "notes": ["A carrier's mass is the harmonic mean over directions.", "The distance to the next band is the least at one k-point, among the states within 0.1 eV of the edge.", "Spin–orbit coupling on its heavy atoms can change the masses markedly.", "Coordinates of k are in the reciprocal axes of the conventional cell.", "The remaining notes are on the crystal's structure and ground state.", "r²SCAN+rVV10 puts Cu's and Ag's filled d levels too high, so such a compound's gap is typically 0.6 to 1.1 eV too narrow, and can close.", "With spin–orbit coupling a gap in r²SCAN+rVV10 is usually too narrow, so it needn't be nearer the real one than the gap without."], "values": {"electron_mass_mₑ": 0.3, "electron_masses_by_direction_mₑ": {"in the ab plane": 0.46, "along c": 0.18}, "electron_density_of_states_mass_mₑ": 0.35, "effective_density_of_conduction_states_at_300_K_per_cm3": 5.2e+18, "conduction_bottom_at": "Γ", "distance_to_the_next_conduction_band_eV": 0.93, "hole_mass_mₑ": 0.9, "hole_masses_by_direction_mₑ": {"in the ab plane": 1.1, "along c": 0.68}, "hole_density_of_states_mass_mₑ": 2.0, "effective_density_of_valence_states_at_300_K_per_cm3": 7.1e+19, "valence_top_at": "near k = (0.13, −0.03, 0.01)", "distance_to_the_next_valence_band_eV": 0.02}, "structure": {"cell": {"a": 7.179, "c": 8.813}, "sites": [["Ag", "9b", 0.027, 0.2463, 0], ["Te", "3a", 0, 0, 0.2586], ["I", "3a", 0, 0, 0.6949]], "relaxed_in": "r²SCAN+rVV10", "starting_structure": "a calculated one, made by putting other elements into a structure from the Materials Project or the Crystallography Open Database and relaxing it with the learned potential PET-OMat"}, "ground_state": {"method": "r²SCAN+rVV10", "program": "dft", "energy_above_hull_meV_per_atom": 24, "magnetic_order": "none"}, "notes_on_the_results": {"notes": ["The remaining notes are on the crystal's structure and ground state.", "Another structure of this formula, one from Alexandria in space group Pmmn, lies 20 meV per atom below the crystal."]}, "run_times": {"this_property": ["r²SCAN+rVV10 single point with band energies, 2 runs (5 atoms, 81 k-points): 7 s (bands at 1 k-point) and 28 s (bands at 78 k-points) on 4 vCPUs (Intel Xeon).", "r²SCAN+rVV10 single point with band energies, 4 runs (5 atoms, 81 k-points): from 8 s (bands at 320 k-points) to 17 s (bands at 257 k-points) on 16 vCPUs, summing to 51 s.", "BoltzTraP2, band interpolation and Boltzmann transport (5 atoms, 4 bands, 583 irreducible k-points): 6 s on 4 vCPUs (AMD EPYC).", "Together these used 16 vCPU-minutes."]}}